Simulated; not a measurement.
{"formula": "CaTcO4Br", "space_group": "C2/m", "property": "Bader charges", "method": {"name": "r²SCAN, with Bader's analysis of the density", "program": "our DFT code", "known_error": "In our tests on over 100 crystals, our DFT code's and VASP's mean charges of an element differed by 0.01 e in the median, and by about 0.3 e at most, in perchlorates, where our DFT code's match a calculation with all the electrons."}, "notes": ["A Bader charge is not an oxidation state: in a salt it's usually smaller, and in an alloy it also counts how the atoms share the space.", "Our own script averages the atoms' charges, and gives any maximum of the density on a bond between two like atoms of a non-metal or metalloid to those atoms.", "The remaining notes are on the crystal's structure and ground state.", "The gap in r²SCAN is typically 20 to 30% too narrow, by our tests."], "caution": "The crystal's structure or ground state is in some doubt; see the notes after the results.", "values": {"mean_charges_e": {"Ca": 1.65, "Tc": 2.65, "O": -0.89, "Br": -0.76}, "mean_basin_volumes_Å3": {"Ca": 13.1, "Tc": 11.4, "O": 18.9, "Br": 44.8}}, "structure": {"cell": {"a": 10.317, "b": 7.305, "c": 9.74, "beta": 117.48}, "sites": [["Ca", "4i", 0.1895, 0, 0.2033], ["Tc", "4i", 0.3759, 0, 0.6734], ["O", "4i", 0.2708, 0, 0.4765], ["O", "4i", 0.443, 0, 0.2827], ["O", "8j", 0.1627, 0.3099, 0.2502], ["Br", "4i", 0.117, 0, 0.8857]], "relaxed_in": "r²SCAN", "starting_structure": "a calculated one from the Alexandria database"}, "ground_state": {"method": "r²SCAN", "program": "our DFT code", "energy_above_hull_meV_per_atom": 3, "magnetic_order": "none"}, "notes_on_the_results": {"notes": ["The basins leave out 11% of the cell, where the density is under 0.001 electrons per bohr³.", "The remaining notes are on the crystal's structure and ground state.", "The crystal's relaxation moved far from the starting structure."]}, "run_times": {"this_property": ["Our DFT code, r²SCAN single point with Bader charges (14 atoms, 147 k-points): 26 s on 16 vCPUs (Intel Xeon)."]}}